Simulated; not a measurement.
{"formula": "Pd2Si", "space_group": "P-62m", "property": "dilute substitutional solute", "of": {"solute": "La"}, "method": {"name": "r²SCAN supercell, relaxed in a fixed cell and corrected for its strain", "program": "dft", "known_error": "In pure non-magnetic metals, plain r²SCAN missed 22 measured heats of solution by 0.13 eV on average and up to 0.5, 32 changes of volume by 0.6 Å³ and up to 3.8, with transition metals' the worst, and 18 bindings with a vacancy by 0.07 eV and up to 0.2, and all three heats at saturation were 0.3 to 0.7 eV too high; no compound was checked."}, "notes": ["One atom of La took the place of one of Pd or Si in a supercell of 54 atoms that repeats every 9.5 Å, and the atoms were relaxed in the fixed cell. Each of four unlike sites was calculated.", "An element's sites are numbered in the order in which the structure lists them."], "structure": {"cell": {"a": 6.463, "c": 3.51}, "sites": [["Pd", "3f", 0.3937, 0, 0], ["Pd", "3g", 0.7355, 0, 0.5], ["Si", "1a", 0, 0, 0], ["Si", "2d", "1/3", "2/3", 0.5]], "relaxed_in": "r²SCAN", "starting_structure": "a measured one from the Crystallography Open Database"}, "values": {"heat_of_solution_from_its_element_eV": null, "heat_of_solution_at_saturation_eV": null, "change_of_volume_Å3_per_solute_atom": null}, "ground_state": {"method": "r²SCAN", "program": "dft", "energy_above_hull_meV_per_atom": 0, "magnetic_order": "none"}, "notes_on_the_results": {"notes": ["With the La on Pd2, a check fails. Of the 19 atoms over 5.1 Å away, it moves 2 by more than the 0.5 Å that is allowed. The largest such move is Si's 1.46 Å, so the supercell may be too small for it, or the crystal unstable. With the La on Pd1, a check fails. Of the 15 atoms over 5.3 Å away, it moves 1 by more than the 0.5 Å that is allowed. The largest such move is Si's 0.66 Å, so the supercell may be too small for it, or the crystal unstable. With the La on Si1, a check fails. Of the 21 atoms over 5.1 Å away, it moves 1 by more than the 0.5 Å that is allowed. The largest such move is Pd's 0.50 Å, so the supercell may be too small for it, or the crystal unstable. So the numbers below are only as calculated, and none counts as a value.", "Its heat of solution on Pd2 is −0.86 eV, counted from double hcp La (space group P6_3/mmc), so dissolving it gives off heat. That is for the growth of the host that favours the solute most, with a chemical potential, counted from the element at 0 K, of −1.02 eV for Pd, in equilibrium with elemental Si. The heat would be −0.86 eV on Pd1, −0.61 eV on Si2 and −0.03 eV on Si1, in the growth that favours each. So those differences needn't be site preferences. The La prefers the site of Pd2 to that of Si2 by 1.53 eV where the host is grown poorest in Pd, and the site of Si2 to that of Pd2 by 0.40 eV where it is poorest in Si. At saturation the heat on Pd2 is 1.51 eV, with chemical potentials, counted from the elements at 0 K, of −2.00 eV for La and −0.66 eV for Pd, in equilibrium with solid La₃Pd₂₀Si₆ from the Materials Project and solid LaPd₂Si₂ from the Materials Project. The higher the heat at saturation, the less dissolves.", "With the La on Pd2, relaxing moves the nearest atoms: 4 Si by 0.04 to 1.44 Å outwards; 6 Pd by between 0.44 Å inwards and 0.33 Å outwards. That counts only the distance from the site, and the whole move is up to 3.00 Å. The La ends 1.34 Å off the site, and as nearest neighbours has 6 Pd at 2.80 to 3.02 Å and 5 Si at 3.15 to 3.29 Å. By the cell's stress and the host's bulk modulus, each atom of La would swell the crystal by 22.9 Å³, or 162% of a mean atom's volume. For the fixed cell's strain, 0.27 eV has been taken off its energy there. For a large misfit, larger cells changed the heats by up to 0.2 eV in our three tests, and may change them by more. This state has no moments, and no run started with one on the solute.", "On Si2 the La would change the volume by +23.5 Å³, ends 0.58 Å off the site, and has 9 Pd at 2.69 to 3.19 Å and 1 Si at 3.16 Å.", "No site between the atoms was calculated. Each cell was relaxed again after the La had been pushed 0.3 Å off its place, so that no symmetry could hold it. That lowered the cell's energy by 2.38 eV for the lone La on Pd2, 0.58 eV for the lone La on Pd1 and 2.35 eV for the lone La on Si1, and the results above are for those forms. A lower form may still have been missed. Zero-point motion and the entropy of vibrations are left out."]}, "run_times": {"this_property": ["Choice of a supercell: 2 s on 16 vCPUs (AMD EPYC).", "r²SCAN single point, 3 runs (9 atoms, 1,458 k-points): 24 to 33 s each on 4 vCPUs, summing to 87 s.", "r²SCAN single point, 16 runs (54 atoms): from 52 s (3×3×3 k-mesh, spin-polarised) to 7.8 min (243 k-points) on 16 vCPUs (AMD EPYC), summing to 58 min.", "r²SCAN relaxation in a fixed cell, 15 runs (54 atoms, 3×3×3 k-mesh): from 37 s (5 steps) to 6.2 min (19 steps) on 16 vCPUs (AMD EPYC), summing to 36 min.", "Together these used 25 vCPU-hours.", "Its runs, timed or not, include those on the perfect crystal, but not any shared ones behind its elements' energies and its competing phases."]}}